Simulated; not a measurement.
{"formula": "C2H14F4N2O2V", "space_group": "P-1", "property": "band gap", "method": {"name": "HSE06, without phonons or spin–orbit coupling", "program": "dft", "known_error": "In our tests on seven magnetic oxides of Ti or V, HSE06's gap was 0.9 to 2.2 eV wider than the measured one."}, "notes": ["Excitations within a partly filled d shell can absorb light far below this gap.", "Coordinates of k are in the reciprocal axes of the conventional cell.", "The remaining notes are on the crystal's structure and ground state.", "r²SCAN+U+rVV10 can choose the wrong magnetic order, or give one to a crystal that really has none.", "A U can give moments to a compound with one d electron that really has none, as it does the metal SrVO₃, and VO₂, whose ions really pair."], "caution": "The crystal's structure or ground state is in some doubt; see the notes after the results.", "values": {"band_gap_eV": 4.44, "gap_type": "direct", "valence_top_at": "zone-boundary point k = (0.5, −0.5, 0.5)", "conduction_bottom_at": "zone-boundary point k = (0.5, −0.5, 0.5)", "least_direct_gap_eV": 4.44, "sizes_of_the_largest_moments_within_atomic_spheres_μB": {"V": 0.73, "O": 0.11}}, "structure": {"cell": {"a": 6.875, "b": 7.689, "c": 7.846, "alpha": 111.1, "beta": 90.63, "gamma": 90.76}, "sites": [["N", "2i", 0.2217, 0.3167, 0.0391], ["N", "2i", 0.2575, 0.7928, 0.3989], ["H", "2i", 0.1274, 0.7196, 0.3586], ["H", "2i", 0.145, 0.3772, 0.4252], ["H", "2i", 0.1672, 0.0693, 0.537], ["H", "2i", 0.156, 0.0374, 0.8755], ["H", "2i", 0.1284, 0.3199, 0.1413], ["H", "2i", 0.1486, 0.3661, 0.9506], ["H", "2i", 0.1593, 0.9922, 0.2933], ["H", "2i", 0.3009, 0.7822, 0.5208], ["H", "2i", 0.3858, 0.1257, 0.8352], ["H", "2i", 0.3583, 0.7208, 0.3041], ["H", "2i", 0.3528, 0.0685, 0.0329], ["H", "2i", 0.3399, 0.4042, 0.0946], ["H", "2i", 0.3747, 0.3727, 0.4175], ["H", "2i", 0.3843, 0.0492, 0.412], ["V", "2i", 0.2555, 0.6072, 0.7828], ["C", "2i", 0.2404, 0.9888, 0.4117], ["C", "2i", 0.2831, 0.1232, 0.9385], ["O", "2i", 0.239, 0.7209, 0.9983], ["O", "2i", 0.2644, 0.4483, 0.4777], ["F", "2i", 0.0473, 0.7283, 0.6985], ["F", "2i", 0.0698, 0.4066, 0.7604], ["F", "2i", 0.4406, 0.7555, 0.7067], ["F", "2i", 0.4638, 0.4444, 0.7891]], "relaxed_in": "r²SCAN+U+rVV10 (U = 1 eV on V)", "starting_structure": "a measured one from the Crystallography Open Database"}, "ground_state": {"method": "r²SCAN+U+rVV10", "program": "dft", "energy_above_hull_meV_per_atom": 61, "band_gap_eV": 2.62, "magnetic_order": "ferromagnetic", "kind_of_order_is_decided_in_this_method": false}, "notes_on_the_results": {"notes": ["Both edges belong to the majority spin.", "The valence bands are as high at the zone-boundary point k = (0.5, 0, −0.5), to within 0.01 eV.", "The remaining notes are on the crystal's structure and ground state.", "Its volume ends 6% smaller than in the measured structure from which it began. The calculation leaves out thermal and zero-point expansion.", "The magnetic order is undecided, since the lowest states are too close to rank with confidence.", "The gap depends on the order: in r²SCAN+U+rVV10 and on the same k-points, another state, with opposed spins and no net moment, has a gap that is 0.07 eV wider."]}, "run_times": {"this_property": ["HSE06 single point with band energies (50 atoms, 3×3×3 k-mesh, bands at 7 k-points, spin-polarised): 63 s on 16 vCPUs (AMD EPYC)."]}}